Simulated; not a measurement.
{"material": "amorphous SiO₂/largely crystalline HfO₂ with an oxide layer of 75% Ce and 25% Eu", "family": "dipole layers between amorphous silica and largely crystalline hafnia", "design": {"dopant": "Eu", "codopant": "Ce", "share": 75}, "added_cations_1e14_per_cm2": {"Ce": 5.44, "Eu": 1.81}, "method": "Learned potentials made this structure. NEP89 quenched the two films, and PET-MAD relaxed them, and then, with every mass set to 25 u, melted the middle of the stack at 5000 K, held it at 3200 K for 4.5 ps, cooled it to 1400 K in 9 ps and then to 100 K, and relaxed it. r²SCAN in VASP at 420 eV (PAW, Γ point, dipole correction) then relaxed it for up to 12 steps, towards 0.12 eV/Å. Atoms tagged 0 stayed where the potentials put them, and those tagged 2 moved as one body. A threshold shift is the vacuum step of a blank, which is the same stack with a layer of HfO₂, less this stack's. The learned potential is poor for open 4f shells, so it melted Y in place of Eu, and only the DFT relaxation tells the two apart. There Eu is trivalent, with its 4f electrons held in the core, so their levels are left out of the gap. Our DFT code has no PAW file of Eu, Gd or Yb with 4f in the core, so VASP calculated these cells. The undoped ones are our DFT code's.", "check_against_measurements": "This method missed its check: for six elements, differences between mean shifts were 0.32 V off, where 0.25 was allowed and predicting no change gives 0.44. That supports a large change's direction, and not its size. The other quantities are unchecked. No measured shift was compared for Ce. No measured shift was compared for Eu.", "limits": "There is no silicon channel, gate metal or fixed charge, and the layer was put at the interface by hand. The potentials have no explicit long-range electrostatics. PET-MAD's energies favour large dipoles more than r²SCAN's do, so it probably exaggerates differences between layers. The slab's free faces can set its gap. The melt's height is fixed by an assumed volume for each oxide, which the added thickness mostly repeats.", "note": "This is one small glass. Its step scatters from glass to glass by 0.6 to 1.2 V, depending on the layer, so only the mean of many is a prediction. A state's shares are of its weight inside VASP's PAW spheres, and another division would give other shares.", "zero_of_the_shifts": "The blank only adds HfO₂ to HfO₂, which should shift nothing, yet its vacuum step lies 0.26 ± 0.05 V from that of the stack with no layer, for an unknown cause. So the zero of these shifts is unsure by about that much, and those from the blank were mostly more negative than the measured ones.", "threshold_shift_of_all_cells_V": {"mean": -0.483, "standard_error": 0.062, "cells": 123, "mean_from_the_stack_with_no_layer": -0.203}, "r2SCAN": {"vacuum_step_hafnia_less_silica_eV": -1.725, "slab_gap_eV": 0.586, "highest_filled_state_shares": {"Si": 0.0, "O": 0.9, "Hf": 0.04, "Ce": 0.05, "Eu": 0.01}, "lowest_empty_state_shares": {"Si": 0.0, "O": 0.01, "Hf": 0.0, "Ce": 0.99, "Eu": 0.0}, "threshold_shift_V": -0.677, "largest_force_left_eV_per_angstrom": 0.152, "dopants": {"Ce": {"effective_coordination_number": 4.88, "oxygen_bond_angstrom": 2.238, "share_of_its_oxygens_on_Si": 0.41, "share_of_its_oxygens_on_Hf": 0.52}, "Eu": {"effective_coordination_number": 6.29, "oxygen_bond_angstrom": 2.353, "share_of_its_oxygens_on_Si": 0.69, "share_of_its_oxygens_on_Hf": 0.38}}, "Si_O_Si_bridges": 36, "oxygens_on_one_Si": 24, "O_O_bonds": 0}, "structure_from_the_learned_potentials": {"cell_angstrom": [10.5, 10.5, 29.0], "elements": "Si O O O O O Si Si Si O O Si O O O O Si O Si O O Si Si O O O Si O O Si O O Si Si O Si O Si O O Si Si Si O O O O O Si O O O O O O O O O Si O O O Si O Si O Si O O O Si O Hf Hf Hf O O O O O O O O O O O O Hf Hf Hf O O Hf Hf Hf O Hf Hf O Hf Hf O O O O O Hf O O O Hf Hf O Hf O O O Hf O Hf O O O O O O O O Hf O O O O O O Hf Hf Hf O Hf O O O O Ce O O Eu O O O O O Eu Ce O O O O Ce Ce O Ce O O O Ce", "tags": "11100010111010010101100000010100011110001100100101010010101101101001010122221122211221111112112221212121112211112111221221111222221221212221112211111111111111111111111", "positions_angstrom": [[0.119, 2.784, 12.548], [8.817, 5.187, 9.73], [5.506, 3.802, 13.006], [1.648, 9.165, 5.433], [3.771, 7.743, 5.055], [7.476, 1.032, 5.696], [4.138, 5.428, 18.026], [8.667, 5.42, 8.109], [9.569, 9.899, 15.096], [3.615, 4.539, 11.157], [5.448, 6.218, 11.966], [5.131, 8.196, 5.842], [0.415, 1.166, 12.437], [7.151, 5.95, 7.989], [3.136, 3.356, 6.998], [6.572, 8.682, 13.127], [9.757, 3.975, 6.087], [9.244, 8.754, 13.95], [4.71, 3.02, 6.97], [3.898, 7.645, 9.746], [1.898, 4.292, 9.192], [0.182, 9.459, 6.049], [2.316, 7.725, 5.751], [6.136, 0.165, 7.718], [9.752, 8.157, 5.712], [8.655, 4.036, 7.275], [6.038, 0.501, 6.159], [3.615, 1.452, 12.583], [9.465, 2.635, 5.282], [2.037, 4.602, 10.784], [4.958, 1.707, 6.032], [1.26, 6.576, 5.332], [10.224, 6.617, 5.897], [4.568, 0.619, 11.638], [3.49, 5.113, 13.75], [4.5, 4.96, 12.457], [0.605, 10.466, 14.986], [5.891, 5.716, 7.0], [1.317, 1.88, 8.3], [0.708, 3.971, 6.804], [5.729, 1.25, 8.957], [7.933, 7.874, 13.448], [0.189, 0.71, 8.459], [9.818, 6.382, 7.468], [8.653, 10.403, 11.674], [0.458, 9.828, 7.625], [9.933, 0.17, 5.333], [7.108, 1.246, 9.841], [9.016, 1.282, 6.05], [3.76, 9.646, 14.993], [6.062, 6.858, 5.826], [10.472, 0.403, 9.975], [9.345, 1.273, 7.67], [4.539, 5.926, 7.892], [4.561, 0.752, 10.007], [2.402, 7.455, 7.362], [9.776, 5.268, 13.118], [9.585, 5.311, 5.159], [10.257, 0.004, 11.501], [9.553, 2.809, 16.637], [4.741, 8.423, 7.413], [6.138, 0.659, 12.136], [6.451, 7.354, 15.788], [5.104, 2.772, 8.515], [7.205, 0.092, 11.013], [5.697, 9.625, 5.336], [1.774, 3.389, 7.869], [9.469, 9.28, 16.556], [5.662, 4.224, 6.401], [9.14, 3.021, 11.925], [3.788, 7.325, 8.168], [6.616, 9.181, 10.439], [4.354, 4.578, 23.505], [7.854, 9.831, 23.523], [6.104, 1.914, 22.408], [7.854, 0.799, 22.131], [0.633, 6.351, 15.172], [2.234, 7.885, 13.6], [6.105, 8.537, 23.892], [4.355, 3.326, 21.92], [7.857, 8.58, 21.938], [2.446, 1.775, 20.308], [9.814, 6.673, 20.132], [6.102, 5.726, 23.938], [6.1, 0.48, 23.944], [0.276, 3.029, 14.162], [6.08, 1.658, 20.257], [0.849, 1.939, 15.742], [4.247, 8.068, 19.732], [5.596, 9.817, 14.586], [4.181, 2.1, 18.402], [4.354, 0.798, 22.123], [7.614, 2.162, 15.771], [1.089, 5.791, 19.846], [4.353, 9.833, 23.52], [0.853, 0.8, 22.124], [0.854, 4.58, 23.51], [7.301, 6.116, 18.834], [4.356, 8.578, 21.937], [5.184, 8.056, 11.187], [7.852, 4.578, 23.509], [8.96, 5.944, 17.475], [2.604, 0.483, 23.941], [2.697, 1.701, 15.003], [4.117, 9.543, 12.007], [2.595, 7.078, 20.399], [2.605, 7.168, 22.417], [9.6, 3.286, 23.884], [8.609, 0.663, 14.896], [1.23, 6.722, 18.131], [2.24, 2.986, 18.5], [0.93, 0.244, 19.911], [9.607, 8.539, 23.894], [6.18, 2.931, 18.568], [5.492, 4.863, 18.794], [6.026, 3.133, 16.617], [7.854, 6.054, 22.125], [9.603, 1.917, 22.412], [5.909, 1.274, 14.9], [9.605, 7.17, 22.418], [2.606, 5.727, 23.938], [2.792, 9.783, 19.657], [7.712, 1.56, 18.015], [7.854, 8.168, 18.794], [7.89, 4.046, 19.057], [2.605, 3.287, 23.876], [0.849, 3.326, 21.926], [9.605, 0.482, 23.945], [2.604, 1.916, 22.407], [7.853, 3.327, 21.923], [9.965, 9.529, 19.474], [9.604, 5.727, 23.938], [0.855, 6.051, 22.124], [3.923, 4.939, 16.513], [0.854, 8.577, 21.936], [9.397, 2.76, 18.684], [0.854, 9.833, 23.519], [6.104, 7.169, 22.417], [6.102, 3.285, 23.877], [4.258, 0.757, 19.884], [5.966, 7.092, 20.24], [4.025, 7.054, 18.039], [4.355, 6.052, 22.12], [2.604, 8.539, 23.89], [9.591, 5.004, 15.354], [5.443, 9.72, 19.363], [1.42, 6.045, 11.141], [3.064, 6.694, 15.298], [7.98, 3.783, 14.713], [8.409, 7.108, 12.12], [1.258, 3.48, 11.658], [5.086, 7.282, 14.97], [6.469, 6.472, 17.11], [2.327, 10.233, 13.512], [9.973, 7.79, 17.946], [0.642, 9.25, 11.931], [0.493, 3.915, 19.202], [1.733, 3.424, 16.692], [7.694, 6.863, 14.755], [8.148, 4.872, 11.758], [7.77, 10.015, 19.74], [9.657, 1.506, 20.254], [4.352, 3.024, 14.791], [6.667, 8.966, 16.016], [0.87, 1.33, 18.162], [2.966, 4.789, 19.022], [0.549, 7.122, 12.749]]}, "structure_after_r2SCAN": {"cell_angstrom": [10.5, 10.5, 29.0], "elements": "Si O O O O O Si Si Si O O Si O O O O Si O Si O O Si Si O O O Si O O Si O O Si Si O Si O Si O O Si Si Si O O O O O Si O O O O O O O O O Si O O O Si O Si O Si O O O Si O Hf Hf Hf O O O O O O O O O O O O Hf Hf Hf O O Hf Hf Hf O Hf Hf O Hf Hf O O O O O Hf O O O Hf Hf O Hf O O O Hf O Hf O O O O O O O O Hf O O O O O O Hf Hf Hf O Hf O O O O Ce O O Eu O O O O O Eu Ce O O O O Ce Ce O Ce O O O Ce", "tags": "11100010111010010101100000010100011110001100100101010010101101101001010122221122211221111112112221212121112211112111221221111222221221212221112211111111111111111111111", "positions_angstrom": [[0.037, 2.723, 12.498], [8.81, 5.149, 9.724], [5.406, 3.755, 12.983], [1.648, 9.165, 5.433], [3.771, 7.743, 5.055], [7.476, 1.032, 5.696], [4.008, 5.243, 17.92], [8.667, 5.42, 8.109], [9.363, 9.795, 15.016], [3.559, 4.455, 11.126], [5.317, 6.186, 11.953], [5.131, 8.196, 5.842], [0.36, 1.107, 12.412], [7.151, 5.95, 7.989], [3.136, 3.356, 6.998], [6.444, 8.581, 13.056], [9.757, 3.975, 6.087], [9.1, 8.636, 13.872], [4.71, 3.02, 6.97], [3.889, 7.642, 9.75], [1.85, 4.294, 9.181], [0.182, 9.459, 6.049], [2.316, 7.725, 5.751], [6.136, 0.165, 7.718], [9.752, 8.157, 5.712], [8.655, 4.036, 7.275], [6.038, 0.501, 6.159], [3.568, 1.442, 12.584], [9.465, 2.635, 5.282], [1.982, 4.555, 10.768], [4.958, 1.707, 6.032], [1.26, 6.576, 5.332], [10.224, 6.617, 5.897], [4.525, 0.616, 11.631], [3.346, 5.016, 13.702], [4.398, 4.918, 12.439], [0.391, 10.378, 14.941], [5.891, 5.716, 7.0], [1.317, 1.88, 8.3], [0.708, 3.971, 6.804], [5.704, 1.242, 8.946], [7.8, 7.755, 13.355], [0.189, 0.71, 8.459], [9.818, 6.382, 7.468], [8.59, 10.354, 11.649], [0.458, 9.828, 7.625], [9.933, 0.17, 5.333], [7.07, 1.246, 9.851], [9.016, 1.282, 6.05], [3.666, 9.487, 14.99], [6.062, 6.858, 5.826], [10.447, 0.388, 9.965], [9.345, 1.273, 7.67], [4.539, 5.926, 7.892], [4.528, 0.754, 10.001], [2.402, 7.455, 7.362], [9.642, 5.154, 13.006], [9.585, 5.311, 5.159], [10.186, -0.042, 11.468], [9.379, 2.669, 16.516], [4.741, 8.423, 7.413], [6.095, 0.629, 12.136], [6.295, 7.194, 15.667], [5.104, 2.772, 8.515], [7.148, 0.063, 10.991], [5.697, 9.625, 5.336], [1.774, 3.389, 7.869], [9.228, 9.206, 16.49], [5.662, 4.224, 6.401], [9.067, 2.906, 11.834], [3.788, 7.325, 8.168], [6.547, 9.162, 10.412], [4.198, 4.378, 23.32], [7.698, 9.63, 23.338], [5.948, 1.713, 22.224], [7.698, 0.598, 21.946], [0.401, 6.337, 15.078], [2.116, 7.796, 13.544], [5.95, 8.336, 23.708], [4.199, 3.124, 21.736], [7.702, 8.379, 21.753], [2.295, 1.588, 20.137], [9.656, 6.477, 19.959], [5.946, 5.525, 23.753], [5.945, 0.279, 23.76], [0.148, 2.959, 14.118], [5.919, 1.462, 20.098], [0.704, 1.825, 15.686], [4.091, 7.914, 19.572], [5.463, 9.74, 14.503], [4.042, 1.97, 18.266], [4.198, 0.597, 21.938], [7.459, 2.05, 15.647], [0.939, 5.63, 19.676], [4.198, 9.632, 23.335], [0.698, 0.598, 21.939], [0.698, 4.379, 23.326], [7.16, 5.945, 18.718], [4.2, 8.377, 21.752], [5.146, 8.037, 11.203], [7.697, 4.377, 23.324], [8.8, 5.775, 17.334], [2.448, 0.282, 23.756], [2.529, 1.56, 14.955], [4.084, 9.533, 12.014], [2.454, 6.903, 20.222], [2.45, 6.967, 22.233], [9.445, 3.086, 23.699], [8.355, 0.511, 14.757], [1.089, 6.536, 17.952], [2.096, 2.833, 18.379], [0.776, 0.085, 19.749], [9.451, 8.338, 23.709], [6.046, 2.777, 18.459], [5.359, 4.697, 18.698], [5.933, 3.032, 16.536], [7.699, 5.853, 21.94], [9.447, 1.716, 22.228], [5.711, 1.186, 14.866], [9.45, 6.969, 22.234], [2.45, 5.526, 23.753], [2.64, 9.621, 19.498], [7.571, 1.395, 17.921], [7.71, 7.998, 18.681], [7.751, 3.888, 18.924], [2.449, 3.086, 23.691], [0.694, 3.125, 21.742], [9.449, 0.281, 23.76], [2.448, 1.715, 22.222], [7.698, 3.126, 21.738], [9.82, 9.373, 19.297], [9.448, 5.526, 23.754], [0.7, 5.85, 21.94], [3.808, 4.723, 16.415], [0.698, 8.376, 21.752], [9.254, 2.62, 18.553], [0.698, 9.632, 23.334], [5.949, 6.968, 22.232], [5.947, 3.084, 23.693], [4.103, 0.592, 19.708], [5.8, 6.935, 20.069], [3.868, 6.872, 17.888], [4.2, 5.851, 21.935], [2.448, 8.338, 23.706], [9.423, 4.882, 15.251], [5.296, 9.561, 19.17], [1.388, 6.001, 11.14], [2.885, 6.643, 15.328], [7.828, 3.633, 14.564], [8.26, 7.0, 12.02], [1.183, 3.436, 11.633], [4.95, 7.065, 14.842], [6.34, 6.329, 17.004], [2.202, 10.152, 13.462], [9.826, 7.625, 17.762], [0.525, 9.177, 11.902], [0.346, 3.755, 19.059], [1.584, 3.322, 16.595], [7.562, 6.723, 14.643], [8.021, 4.74, 11.69], [7.614, 9.862, 19.521], [9.521, 1.335, 20.088], [4.192, 2.948, 14.713], [6.494, 8.813, 15.894], [0.727, 1.194, 17.999], [2.825, 4.616, 18.909], [0.416, 7.048, 12.694]]}, "run_times": ["melt and quench of 2 cells with the learned potential PET-MAD, 64 runs (167 atoms): 2,068 to 5,262 s each on 4 vCPUs (AMD EPYC, Intel Xeon).", "r²SCAN relaxation in VASP, 128 runs (167 atoms): 1,281 to 13,931 s each on 16 vCPUs (AMD EPYC, Intel Xeon).", "HSE06 single point in VASP, 4 runs (167 atoms): 1,666 to 3,541 s each on 16 vCPUs (AMD EPYC, Intel Xeon)."]}